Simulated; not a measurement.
{"formula": "V2CSe2", "space_group": "P-3m1", "property": "magnetic moments under pressure", "method": {"name": "r²SCAN+rVV10, from cells of slightly less and more volume with the shape and atoms relaxed, at 0 K", "program": "dft", "known_error": "In our tests of r²SCAN on three strongly magnetic metals, the net moment's fall with pressure was within 12% of the measured one in two of them, but three times too small in YFe₂, and in 29 crystals whose d ln m/d ln V was 1 or more, another meta-GGA found no magnetic order in half, and typically differed by a factor of two in the rest."}, "notes": ["Its molecules, chains or layers are only weakly bound to one another, so the modulus, and any slope per GPa, is rough."], "caution": "The crystal's structure or ground state is in some doubt; see the notes after the results.", "values": {"log_moment_slope_with_log_volume": 9.77, "hydrostatic_bulk_modulus_GPa": 53.0}, "structure": {"cell": {"a": 3.118, "c": 8.848}, "sites": [["V", "2d", "1/3", "2/3", 0.119], ["C", "1a", 0, 0, 0], ["Se", "2d", "1/3", "2/3", 0.6872]], "relaxed_in": "r²SCAN+rVV10", "starting_structure": "a guess, made by putting other elements into a known structure and scaling its cell"}, "ground_state": {"method": "r²SCAN+rVV10", "program": "dft", "energy_above_hull_meV_per_atom": 104, "magnetic_order": "antiferromagnetic", "kind_of_order_is_decided_in_this_method": false}, "notes_on_the_results": {"notes": ["With 2% less and more volume (steps of 0.02 in ln V), and the shape and atoms relaxed, in the same magnetic order, the pressure changes by +1.22 and −0.90 GPa, which is a bulk modulus of 53.0 GPa. Each 1% of volume changes a by 0.13% and c by 0.73%.", "The integral of the spin density's size, which is 0.10 μB per atom, changes by −19.76% when squeezed and by +19.30% when stretched, so d ln m/d ln V is 9.77.", "The remaining notes are on the crystal's structure and ground state.", "The magnetic order is undecided, since the lowest states are too close to rank with confidence. DFT often gives a metal weak moments that the real one lacks, so this one's may not be real."]}, "run_times": {"this_property": ["r²SCAN+rVV10 relaxation in a fixed cell, 9 runs (10 atoms, 576 k-points, spin-polarised): from 21 s to 64 s (both of those: 4 steps) on 16 vCPUs, summing to 7.2 min."]}}